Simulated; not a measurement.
{"formula": "Rb2CaPaSe4", "space_group": "P2/m", "property": "orbital make-up of the electronic states", "method": {"name": "r²SCAN+rVV10, with Löwdin's projections of the states", "program": "our DFT code", "known_error": "In our tests on 61 crystals, our DFT code and VASP agreed within 0.05 eV on a centre and 1 point on a share nine times in ten, but another choice of orbitals often changes a share by 10 to 60% of itself, and typically moves a centre by 0.1 eV, or by 0.3 for an early metal's d and 0.7 for a metal's p."}, "notes": ["Our DFT code projects the states on free atoms' orbitals, made orthogonal by Löwdin's method, and our own script averages over energy, so counts and shares are approximate.", "A shell's centre is the mean energy of the middle 80% of its filled states, over all its element's atoms, and its marks are the means around their 10% and 90% points. Its count includes its share of the bonds, so a formally empty shell has one too.", "Energies are from the valence-band top, and states are counted down to −12 eV, or −17 for Rb 4p, Pa 6d and Se 4p. A shell may have gaps between its marks, so its centre is a mean and needn't be a level. Weight in a distant band can pull a mark far out, and the centre too.", "In reality the 5f states of Pa are much changed by spin–orbit coupling and by correlation, which are left out, so their figures are only a rough guide.", "The shares of the highest filled and the lowest empty state are means over any states that are degenerate with them. Those within 0.3 eV can differ, since a flatter band nearby can outweigh that state.", "The rest of the states lies in shells that aren't named, such as most elements' outer s, or in no orbital, as between the atoms. Most metals' empty p shells aren't projected on, so their neighbours' counts and shares take in part of that weight.", "The empty d shell of Ca is projected on for the shares, and not for the counts.", "The d shells of Ca and Pa are wide enough to take in part of the neighbours' states, so their weight in the filled states can be too high.", "These states are calculated without spin–orbit coupling, which would split Rb 4p and Se 4p.", "The remaining notes are on the crystal's structure and ground state.", "Few compounds of Pa have been made, so a missing competing phase is likelier than usual.", "A partly filled 5f shell has several states in r²SCAN, and a calculation can end in one that is up to 0.1 eV per atom above the lowest, with another gap and another ranking of the magnetic orders.", "r²SCAN puts the filled 5f levels of protactinium too high and the empty ones too low, so the real gap may be much wider than r²SCAN's.", "With spin–orbit coupling a gap in r²SCAN+rVV10 is usually too narrow, so it needn't be nearer the real one than the gap without.", "r²SCAN+rVV10 can choose the wrong magnetic order, or give one to a crystal that really has none."], "caution": "The crystal's structure or ground state is in some doubt; see the notes after the results.", "values": {"filled_shells": {"Rb 4p": {"electrons_per_atom": 6.0, "centre_eV": -11.83, "lower_mark_eV": -12.4, "upper_mark_eV": -11.5}, "Pa 6d": {"electrons_per_atom": 2.4, "centre_eV": null, "lower_mark_eV": null, "upper_mark_eV": -2.7}, "Pa 5f": {"electrons_per_atom": 1.8, "centre_eV": -0.98, "lower_mark_eV": -2.8, "upper_mark_eV": 0.0}, "Se 4p": {"electrons_per_atom": 4.9, "centre_eV": -2.77, "lower_mark_eV": -3.9, "upper_mark_eV": -1.9}}, "shares_within_0.3_eV_of_the_valence_band_top_percent": {"Pa 5f": 99}, "shares_within_0.3_eV_of_the_conduction_band_bottom_percent": {"Pa 5f": 76, "Pa 6d": 12, "Se 4p": 5, "Ca 3d": 2, "the rest": 6}, "shares_of_the_highest_filled_state_percent": {"Pa 5f": 99, "Se 4p": 1}, "shares_of_the_lowest_empty_state_percent": {"Pa 5f": 78, "Pa 6d": 15, "Se 4p": 3, "Ca 3d": 1, "the rest": 4}}, "structure": {"cell": {"a": 7.398, "b": 4.321, "c": 8.249, "beta": 107.47}, "sites": [["Rb", "1a", 0, 0, 0], ["Rb", "1e", 0.5, 0.5, 0], ["Ca", "1f", 0, 0.5, 0.5], ["Pa", "1g", 0.5, 0, 0.5], ["Se", "2m", 0.2453, 0, 0.6983], ["Se", "2n", 0.2756, 0.5, 0.3004]], "relaxed_in": "r²SCAN+rVV10", "starting_structure": "a calculated one from the Alexandria database"}, "ground_state": {"method": "r²SCAN+rVV10", "program": "our DFT code", "energy_above_hull_meV_per_atom": 0, "magnetic_order": "antiferromagnetic"}, "notes_on_the_results": {"notes": ["Part of Pa 6d lies far down, among the s bands, which pull its lower mark down to −13.1 eV, and can pull its centre too, which comes out at −4.65 eV, so neither is given as a value.", "The highest energy at which Rb 4p holds most of the states is −11.25 eV, and the next band begins 6.75 eV above that.", "The remaining notes are on the crystal's structure and ground state.", "The ground state's moments on protactinium are the spins alone, without the orbital moments that spin–orbit coupling brings. The real moments on protactinium, and their order, may be quite different, or they may vanish."]}, "run_times": {"this_property": ["Our DFT code, r²SCAN+rVV10 single point with density of states, 2 runs (16 atoms, 4×4×4 k-mesh, 392-point k-mesh for the density of states, spin-polarised): 1.9 to 2.4 min each on 16 vCPUs (Intel Xeon).", "Of these, the runs added for the analysis of the shells (methods run: r²SCAN+rVV10) used 31 vCPU-minutes.", "Of these, the runs added for the analysis of the band edges (methods run: r²SCAN+rVV10) used 38 vCPU-minutes.", "A calculation may also rest on runs that weren't added for it."]}}